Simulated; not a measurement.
{"formula": "KPuO2", "space_group": "P6_3/mmc", "property": "refractive index and optical absorption", "method": {"name": "r²SCAN by independent particles, moved to HSE06's gap, without excitons, local fields, phonons or spin–orbit coupling", "program": "dft", "known_error": "We have no test on magnets, and in our tests on 54 other crystals with direct gaps over 1.2 eV, it missed the refractive index measured below the gap by 3% on average."}, "notes": ["Spin–orbit coupling, which is left out, splits a partly filled f shell, and may change the gap and this spectrum markedly.", "The onsets share the error of HSE06's gap. We have no test on such magnets, and in our tests on four magnetic dioxides of actinides HSE06 missed the measured gap by 0.3 eV on average.", "The remaining notes are on the crystal's structure and ground state.", "A partly filled 5f shell has several states in r²SCAN, and a calculation can end in one that is up to 0.1 eV per atom above the lowest, with another gap and another ranking of the magnetic orders.", "r²SCAN puts the filled 5f levels of plutonium too high and the empty ones too low, so the real gap may be much wider than r²SCAN's, as it was by 1.5 to 2 eV in our tests of three dioxides.", "r²SCAN can choose the wrong magnetic order, or give one to a crystal that really has none."], "caution": "Some of these results are doubtful; see the notes after them.", "values": {"refractive_index_at_long_wavelengths": 2.2, "electronic_permittivity": 4.83, "refractive_index_at_589_nm": 2.78, "refractive_index_at_589_nm_by_polarisation": {"across c": 3.07, "along c": 2.12}, "birefringence_at_long_wavelengths": 0.391, "birefringence_at_589_nm": 1.439, "abbe_number": null, "onset_of_direct_absorption_at_1_per_μm_eV": 1.63, "onset_above_band_gap_eV": 0.09, "onset_of_direct_absorption_at_10_per_μm_eV": 2.08, "direct_absorption_at_589_nm_per_μm": 13, "efficiency_of_an_ideal_solar_cell_0.5_μm_thick_by_direct_absorption_percent": 27.8}, "structure": {"cell": {"a": 3.592, "c": 12.458}, "sites": [["K", "2c", "1/3", "2/3", 0.25], ["Pu", "2a", 0, 0, 0], ["O", "4f", "1/3", "2/3", 0.595]], "relaxed_in": "r²SCAN", "starting_structure": "a calculated one from the Alexandria database"}, "ground_state": {"method": "r²SCAN", "program": "dft", "energy_above_hull_meV_per_atom": 5, "magnetic_order": "ferromagnetic", "kind_of_order_is_decided_in_this_method": false}, "notes_on_the_results": {"notes": ["Every transition is moved up by 1.08 eV, which makes the least direct gap 1.54 eV, as in HSE06. That is also its band gap.", "The transition across r²SCAN's least direct gap, at Γ, is weak: its Kane energy 2|p|²/m is 0.33 eV, as a mean over polarisations (0.49 across c and 0.01 along c). That is summed over the 2 transitions within about 0.03 eV of the lowest. The first transition at that point whose mean Kane energy is 1 eV or more lies 2.83 eV higher.", "Some polarisation reaches 1 per μm at 1.57 eV, and at 1.92 eV all of them do, a spread of 0.35 eV. By axis, it is first reached at 1.60 eV across c and 1.92 eV along c.", "Up to 9 eV, the mean ε₂, smoothed by 0.1 eV, has peaks of 3.5 at 2.4 eV, 1.6 at 4.6 eV, 3.3 at 7.3 eV and 3.5 at 8.8 eV.", "Light of 589 nm lies above the direct gap, so the index there is the real part of a complex one, which we haven't tested and which can change fast with the wavelength. The mean index doesn't rise from 656 nm to 486, where it is 2.44 and 2.20, so it has no Abbe number.", "Sunlight (AM1.5G) offers 27.7 mA/cm² above the band gap of 1.54 eV, of which a film 500 nm thick on a mirror, with no reflection at its front, absorbs 24.4. With only the radiative loss of a perfect absorber with that gap, a film's efficiency would be 27.8%. That is as uncertain as the absorption near the edge.", "The shift exceeds the gap that it corrects, so the strength of the absorption near the edge is uncertain. Where that absorption is strong, the index is uncertain too, even at long wavelengths. In a magnet one shift for all transitions is crude, and those within an ion's own shell, which colour many such crystals, are missing. Its magnetic order, with its orbitals, has less symmetry than the given structure, and so adds to any difference between polarisations. Domains, or warmth, would average that part out. With Pu, spin–orbit coupling could lower the edge by anything from almost nothing to about 1.2 eV, and no value from this spectrum is corrected for that. If p, d or f levels of Pu form a band edge, spin–orbit coupling mixes them, which can brighten a weak or forbidden transition, though not one that parity forbids, and can shrink the spread between polarisations. r²SCAN misplaces the f levels of Pu, so the transitions from or to them are unreliable.", "The order of its spins splits polarisations that the given structure makes alike, so the spread of the onsets is unsure, and the birefringence may owe something to that order.", "The remaining notes are on the crystal's structure and ground state.", "The crystal lies 5 meV per atom above another structure of this formula, one from Alexandria in space group R-3m.", "The ground state's moments on plutonium are the spins alone, without the orbital moments that spin–orbit coupling brings. The real moments on plutonium, and their order, may be quite different, or they may vanish.", "The magnetic order is undecided, since the lowest states are too close to rank with confidence.", "A distortion to a lower symmetry strains the crystal by up to 0.7% and shifts atoms by up to 0.03 Å, which is averaged out in the structure that is given."]}, "run_times": {"this_property": ["HSE06 single point with band energies, 2 runs (8 atoms, 60 k-points, bands at 7 k-points, spin-polarised): 91 s to 5.2 min each on 16 vCPUs (Intel Xeon).", "PBEsol+U single point, 3 runs (8 atoms, 16 k-points, spin-polarised): 6 to 21 s each on 4 vCPUs (Intel Xeon), summing to 34 s.", "PBEsol+U search for the lowest filling of the orbitals (8 atoms, 16 k-points, spin-polarised, light settings): 35 s on 4 vCPUs (Intel Xeon).", "r²SCAN single point with independent-particle optics, 2 runs (8 atoms, 324 k-points, spin-polarised): 2.0 min (1 k-point for the optics, 35 empty bands) and 10 min (53 empty bands, k·p interpolation between the k-points) on 4 vCPUs (Intel Xeon).", "Together these used 2.7 vCPU-hours."]}}